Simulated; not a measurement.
{"formula": "C15H15N3O3S", "space_group": "P-1", "property": "Bader charges", "method": {"name": "r²SCAN+rVV10, with Bader's analysis of the density", "program": "our DFT code", "known_error": "In our tests on over 100 crystals, our DFT code's and VASP's mean charges of an element differed by 0.01 e in the median, and by about 0.3 e at most, in perchlorates, where our DFT code's match a calculation with all the electrons."}, "notes": ["Sites are numbered by element in the order of the structure's list, and are given only where an element's atoms differ by 0.05 e or more.", "A Bader charge is not an oxidation state: in a salt it's usually smaller, and in an alloy it also counts how the atoms share the space.", "Our own script averages the atoms' charges, and gives any maximum of the density on a bond between two like atoms of a non-metal or metalloid to those atoms.", "The remaining notes are on the crystal's structure and ground state.", "In a crystal of molecules, the gap in r²SCAN+rVV10 was typically 35 to 45% narrower than by G₀W₀ in our tests."], "structure": {"cell": {"a": 8.477, "b": 8.91, "c": 10.444, "alpha": 74.4, "beta": 83.21, "gamma": 69.2}, "sites": [["C", "2i", 0.0226, 0.3062, 0.4653], ["C", "2i", 0.0206, 0.0917, 0.7901], ["C", "2i", 0.0524, 0.3414, 0.8269], ["C", "2i", 0.091, 0.1393, 0.3066], ["C", "2i", 0.0743, 0.8614, 0.6867], ["C", "2i", 0.1068, 0.1685, 0.8562], ["C", "2i", 0.1396, 0.2197, 0.383], ["C", "2i", 0.1299, 0.4205, 0.8835], ["C", "2i", 0.1442, 0.686, 0.5308], ["C", "2i", 0.1926, 0.7717, 0.6039], ["C", "2i", 0.2379, 0.0755, 0.9447], ["C", "2i", 0.2586, 0.3277, 0.9731], ["C", "2i", 0.3117, 0.1558, 0.0038], ["C", "2i", 0.4631, 0.7653, 0.4171], ["C", "2i", 0.4894, 0.4404, 0.2038], ["H", "2i", 0.0499, 0.5873, 0.2412], ["H", "2i", 0.0609, 0.3672, 0.5267], ["H", "2i", 0.089, 0.5545, 0.8591], ["H", "2i", 0.1793, 0.0777, 0.2385], ["H", "2i", 0.2695, 0.2151, 0.3769], ["H", "2i", 0.2448, 0.9054, 0.7814], ["H", "2i", 0.2357, 0.616, 0.4682], ["H", "2i", 0.2792, 0.9411, 0.9704], ["H", "2i", 0.2945, 0.6633, 0.1878], ["H", "2i", 0.3167, 0.3894, 0.0194], ["H", "2i", 0.3892, 0.6149, 0.0376], ["H", "2i", 0.4106, 0.084, 0.075], ["H", "2i", 0.3652, 0.8654, 0.3563], ["H", "2i", 0.4181, 0.2098, 0.5982], ["H", "2i", 0.4781, 0.6462, 0.3987], ["O", "2i", 0.1285, 0.84, 0.2412], ["O", "2i", 0.4031, 0.6574, 0.8558], ["O", "2i", 0.4146, 0.9139, 0.612], ["N", "2i", 0.1201, 0.9456, 0.7626], ["N", "2i", 0.3837, 0.5857, 0.1393], ["N", "2i", 0.4702, 0.4068, 0.3415], ["S", "2i", 0.4068, 0.7651, 0.5851]], "relaxed_in": "r²SCAN+rVV10", "starting_structure": "a measured one from the Crystallography Open Database"}, "values": {"mean_charges_e": {"C": 0.22, "H": 0.17, "O": -1.3, "N": -1.41, "S": 2.36}, "charges_of_unlike_sites_e": {"C1": -0.02, "C2": 1.5, "C3": -0.04, "C4": 0.0, "C5": 0.45, "C6": -0.04, "C7": -0.03, "C8": -0.02, "C9": -0.01, "C10": -0.19, "C11": -0.05, "C12": -0.03, "C13": -0.04, "C14": -0.21, "C15": 1.96, "H1": 0.07, "H2": 0.05, "H3": 0.07, "H4": 0.09, "H5": 0.09, "H6": 0.5, "H7": 0.09, "H8": 0.06, "H9": 0.5, "H10": 0.08, "H11": 0.5, "H12": 0.05, "H13": 0.11, "H14": 0.11, "H15": 0.13, "O1": -1.24, "O2": -1.28, "O3": -1.36, "N1": -1.32, "N2": -1.36, "N3": -1.54}, "mean_basin_volumes_Å3": {"C": 10.4, "H": 5.6, "O": 16.8, "N": 15.9, "S": 7.2}}, "ground_state": {"method": "r²SCAN+rVV10", "program": "our DFT code", "energy_above_hull_meV_per_atom": 220, "magnetic_order": "none"}, "notes_on_the_results": {"notes": ["The basins leave out 3% of the cell, where the density is under 0.001 electrons per bohr³.", "The remaining notes are on the crystal's structure and ground state.", "Its volume ends 6% smaller than in the measured structure from which it began. The calculation leaves out thermal and zero-point expansion."]}, "run_times": {"this_property": ["Our DFT code, r²SCAN+rVV10 single point with Bader charges (74 atoms, 64 k-points): 85 s on 16 vCPUs (Intel Xeon)."]}}